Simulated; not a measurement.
{"series": "On bare monoclinic HfO₂(-111), one Hf atom takes one OiPr after another", "what_changes": "their number", "about": "These values are gathered from the members' own records, and the series may have further members that aren't given here. A pair of members is compared in the methods that have both. The methods disagree on it if two put it in opposite orders, each by more than any stated margin, and it's otherwise too close to tell if one is within that margin. Signs are counted likewise. A percentage is null where the mean size is within the margin. Agreement between methods doesn't show that they're right.", "quantities": [{"quantity": "the energy to take up the last ligand from its acid, in eV", "methods_and_checks": ["A model of a step in thermal atomic layer etching. Materials and reagents are varied systematically, so this pair needn't be a known or workable etch. Each value is the energy of its equation's right side less the left, so a large positive one is a very unfavourable step. What isn't in square brackets is a gas. Each gas is the one written molecule, though some would condense or form dimers, as those of Al and Ga do strongly. Plane-wave PAW DFT, with no zero-point terms. Learned potentials proposed the structures, r²SCAN+rVV10 converged them, and any other method is a single point on those. RPBE has no dispersion term, so can put a state that dispersion binds, as it does a large adsorbed molecule, far too high. This sort missed our check against whether acetylacetone etches oxide powders continuously, a little or not at all, which tests only an order. Over 9 cases, the energy of an atom's whole removal from one flat face in r²SCAN+rVV10 put 7 of 20 like pairs (35%) in the measured order, where the mark was 75% and chance gives 50%. So these energies alone don't tell which oxides an acid etches. No other acid was tested. Split afterwards, 4 of 6 pairs of one valence were right, but only 3 of the other 14. The likely reason is that these energies lack the entropy of the gas that is used up, and so favour a metal that takes more ligands. With two or more ligands on the atom, one search alone can miss a far lower form. "], "members": [{"member": "1", "note": "[surface] + iPrOH → [Hf with 1 OiPr, 1 H]. With 1 OiPr, a ligand is mainly bonded to a neighbouring Hf atom. OiPr is isopropoxide.", "r²SCAN+rVV10": -1.99, "HSE06-D3(BJ)": -1.93, "rev-vdW-DF2": -1.69, "RPBE": -0.48, "ωB97M-V": -2.13}, {"member": "2", "note": "[Hf with 1 OiPr, 1 H] + iPrOH → [Hf with 2 OiPr, 2 H]. With 1 OiPr, a ligand is mainly bonded to a neighbouring Hf atom. With 2 OiPr, 1 of the surface's own O has changed site. That state's energy includes this, on which the methods can differ much. With 2 OiPr, a ligand is mainly bonded to a neighbouring Hf atom. OiPr is isopropoxide.", "r²SCAN+rVV10": -1.77, "HSE06-D3(BJ)": -1.75, "rev-vdW-DF2": -1.48, "RPBE": -0.25, "ωB97M-V": -1.9}, {"member": "3", "note": "No reliable value was found."}, {"member": "4", "note": "No reliable value was found."}], "agreement": {"margin": 0.03, "all methods but RPBE": {"on_each_member's_sign": {"agree": 2, "disagree": 0}, "on_each_pair's_order": {"agree": 1, "disagree": 0}}, "all methods": {"on_each_member's_sign": {"agree": 2, "disagree": 0}, "on_each_pair's_order": {"agree": 1, "disagree": 0}}, "HSE06-D3(BJ) against r²SCAN+rVV10": {"on_each_member's_sign": {"agree": 2, "disagree": 0}, "on_each_pair's_order": {"agree": 1, "disagree": 0}, "mean_difference": 0.04, "mean_absolute_difference_as_percent_of_the_mean_size": 2.1, "mean_absolute_difference_in_changes_between_members_as_percent_of_their_mean_size": 18.2}, "rev-vdW-DF2 against r²SCAN+rVV10": {"on_each_member's_sign": {"agree": 2, "disagree": 0}, "on_each_pair's_order": {"agree": 1, "disagree": 0}, "mean_difference": 0.295, "mean_absolute_difference_as_percent_of_the_mean_size": 15.7, "mean_absolute_difference_in_changes_between_members_as_percent_of_their_mean_size": 4.5}, "ωB97M-V against r²SCAN+rVV10": {"on_each_member's_sign": {"agree": 2, "disagree": 0}, "on_each_pair's_order": {"agree": 1, "disagree": 0}, "mean_difference": -0.135, "mean_absolute_difference_as_percent_of_the_mean_size": 7.2, "mean_absolute_difference_in_changes_between_members_as_percent_of_their_mean_size": 4.5}, "RPBE against r²SCAN+rVV10": {"on_each_member's_sign": {"agree": 2, "disagree": 0}, "on_each_pair's_order": {"agree": 1, "disagree": 0}, "mean_difference": 1.52, "mean_absolute_difference_as_percent_of_the_mean_size": 80.6, "mean_absolute_difference_in_changes_between_members_as_percent_of_their_mean_size": 4.5}}}]}